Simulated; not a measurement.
{"formula": "Al2SiSe", "space_group": "I-42d", "property": "band gap under pressure", "method": {"name": "r²SCAN, from cells of slightly less and more volume with the shape and atoms relaxed, at 0 K", "program": "dft", "known_error": "In our tests of r²SCAN on nine mostly stiff crystals without moments, the gap's dE/d ln V was on average 1.0 eV from the measured one and its dE/dP 7 meV per GPa, though a soft crystal's error per GPa can be many times that."}, "notes": ["The remaining notes are on the crystal's structure and ground state.", "The gap in r²SCAN is typically 20 to 30% too narrow, by our tests."], "structure": {"cell": {"a": 5.702, "c": 11.528}, "sites": [["Al", "8d", 0.2298, 0.25, 0.125], ["Si", "4a", 0, 0, 0], ["Se", "4b", 0, 0, 0.5]], "relaxed_in": "r²SCAN", "starting_structure": "a calculated one from the Alexandria database"}, "values": {"gap_slope_with_pressure_meV_per_GPa": -27.2, "gap_slope_with_log_volume_eV": 1.78, "least_direct_gap_slope_with_log_volume_eV": 1.44, "hydrostatic_bulk_modulus_GPa": 65.6}, "ground_state": {"method": "r²SCAN", "program": "dft", "energy_above_hull_meV_per_atom": 71, "band_gap_eV": 1.46, "magnetic_order": "none"}, "notes_on_the_results": {"notes": ["With 2% less and more volume (steps of 0.02 in ln V), and the shape and atoms relaxed, the pressure changes by +1.37 and −1.26 GPa, which is a bulk modulus of 65.6 GPa. Each 1% of volume changes a by 0.34% and c by 0.32%.", "The r²SCAN gap changes by −36 meV when squeezed and by +35 meV when stretched, so dE/d ln V is 1.78 eV and dE/dP is −27.2 meV per GPa.", "The least direct gap changes by −29 meV when squeezed and by +28 meV when stretched, so its dE/d ln V is 1.44 eV and its dE/dP is −21.9 meV per GPa."]}, "run_times": {"this_property": ["r²SCAN relaxation in a fixed cell, 5 runs (8 atoms, 200 k-points): from 9 s (1 step) to 24 s (3 steps) on 4 vCPUs (AMD EPYC), summing to 71 s.", "r²SCAN single point with band energies, 3 runs (8 atoms, 75 k-points, bands at 39 k-points): 7 to 9 s each on 4 vCPUs (AMD EPYC), summing to 24 s.", "Together these used 6.3 vCPU-minutes."]}}